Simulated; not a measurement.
{"formula": "CaNiPt", "space_group": "Imma", "property": "surface energy and work function", "of": {"face": "(1 1 0)", "termination": "half a plane of Ca, with NiPt at 0.93 Å beneath it as cut"}, "method": {"name": "r²SCAN on a slab", "program": "dft", "known_error": "In our r²SCAN tests, work functions were 0.2 eV too low on average and up to 0.7 (37 faces of 16 crystals), and five elements' mean surface energies within 21% of measurement; compounds' are untested."}, "notes": ["The slab has no spin, so any moment that Ni would take up at the face is left out.", "The surface stress is rough: in our test on one face of a metal, it went from 0.8 to 1.9 N/m with the mesh and the thickness.", "The cut leaves half of one plane on each side, and a face that ends in a whole plane can have very different values.", "The cut breaks 18.4 Ca–Ni (2.99 to 3.14 Å), 18.4 Ca–Pt (3.02 to 3.07 Å), 7.4 Ca–Ca (3.16 to 3.24 Å), 7.4 Ni–Pt (2.60 Å), 3.7 Ni–Ni (2.54 Å) and 3.7 Pt–Pt (2.72 Å) bonds per nm², for the two new faces together.", "The slab is bare and stoichiometric. A learned potential (PET-OMat) chose its cut and starting positions, from which r²SCAN relaxed it. A reconstruction may have been missed, and no other thickness was tried.", "The values leave out spin–orbit coupling."], "values": {"surface_energy_J_per_m2": 1.39, "work_function_eV": 3.23, "tensile_surface_stress_averaged_over_directions_N_per_m": 1.5, "outer_atoms_move_out_from_slab_middle_A": {"Ca": -0.04}}, "structure": {"cell": {"a": 5.086, "b": 5.436, "c": 7.281}, "sites": [["Ca", "4e", 0, 0.25, 0.6217], ["Ni", "4c", 0.25, 0.25, 0.25], ["Pt", "4a", 0, 0, 0]], "relaxed_in": "r²SCAN", "starting_structure": "a calculated one from the Open Quantum Materials Database", "slab": {"atoms": 48, "thickness_A": 14.9, "surface_cell": {"a": 7.28, "b": 7.44, "gamma": 90.0}}}, "ground_state": {"method": "r²SCAN", "program": "dft", "energy_above_hull_meV_per_atom": 0, "magnetic_order": "none"}, "notes_on_the_results": {"notes": ["Another cut of this face gives 1.46 J/m², as the mean of its two sides.", "Another cut of this face gives 1.4 J/m²."]}, "run_times": {"this_property": ["The learned potential PET-OMat, first guess at the structure, which DFT may not use (6 atoms): 15 s on 4 vCPUs (Intel Xeon).", "The learned potential PET-OMat, screening and relaxations of candidate slabs, 3 runs (at most 112 atoms): from 47 s (1 face) to 2.3 min (12 faces) on 16 vCPUs (AMD EPYC), summing to 3.9 min.", "r²SCAN relaxation in a fixed cell, 7 runs (cell with vacuum, 4 steps): from 37 s (24 atoms, 49 k-points) to 2.9 min (48 atoms, 28 k-points) on 16 vCPUs, summing to 13 min.", "r²SCAN single point, 12 runs: from 28 s (12 atoms, 1,188 k-points) to 3.4 min (48 atoms, 66 k-points, cell with vacuum) on 16 vCPUs, summing to 15 min.", "r²SCAN single point, 2 runs (6 atoms): 61 s (1,936 k-points) and 97 s (1,815 k-points) on 4 vCPUs (Intel Xeon).", "Together these used 8.8 vCPU-hours.", "These runs were for 7 cuts of its faces together."]}}